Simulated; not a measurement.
{"formula": "CrV2O6", "space_group": "P-1", "property": "relaxed structure and formation energy", "method": {"name": "r²SCAN+U (U = 1 eV on Cr and 1 eV on V)", "program": "dft", "known_error": "On oxides and halides with a U in our tests, it missed measured formation enthalpies by 0.03 eV per atom and volumes by 1% on average. Its competing phases and elements may have used any of our builds. Put on one zero, their energies agreed within 0.13 meV per atom in nine of ten, but about one magnetic run in fifty ended in another state."}, "notes": ["The hull is built from a list of measured and predicted phases of these elements, in the same method. Most of those were relaxed by a learned potential and then loosely by DFT, which in a few left the potential's cell as it was.", "The energies of the metals with a U, and of O₂, F₂ and Cl₂, each have a shift that is fitted to measured formation enthalpies.", "A label such as V1 counts that element's sites, in the structure's order.", "The formation energy is relative to Cr's fitted energy, V's fitted energy and O₂'s fitted energy.", "In our tests on oxides, the gap in r²SCAN with a U missed measured ones by 0.5 eV on average, and was about as often too wide as too narrow.", "r²SCAN+U can choose the wrong magnetic order, or give one to a crystal that really has none.", "With a U, an order of the d orbitals can distort a crystal far more than it really does."], "caution": "Some of these results are doubtful; see the notes after them.", "structure": {"cell": {"a": 5.129, "b": 6.424, "c": 7.857, "alpha": 65.9, "beta": 81.44, "gamma": 72.57}, "sites": [["Cr", "2i", 0.0019, 0.2616, 0.0038], ["V", "2i", 0.4292, 0.0375, 0.7064], ["V", "2i", 0.4599, 0.5428, 0.688], ["O", "2i", 0.188, 0.5116, 0.877], ["O", "2i", 0.1959, 0.0164, 0.8884], ["O", "2i", 0.2562, 0.5888, 0.196], ["O", "2i", 0.2632, 0.0904, 0.203], ["O", "2i", 0.337, 0.8755, 0.6078], ["O", "2i", 0.3733, 0.3499, 0.5838]], "relaxed_in": "r²SCAN+U (U = 1 eV on Cr and 1 eV on V)", "before_relaxation": {"source": "a calculated one from the Alexandria database", "space_group": "C2/m", "cell": {"a": 9.985, "b": 3.573, "c": 7.009, "beta": 98.92}, "sites": [["Cr", "2a", 0, 0, 0], ["V", "4i", 0.2522, 0, 0.6876], ["O", "4i", 0.1066, 0, 0.78], ["O", "4i", 0.2259, 0, 0.3911], ["O", "4i", 0.387, 0, 0.8753]]}}, "values": {"formation_energy_eV_per_atom": -2.35, "energy_above_hull_meV_per_atom": 49, "band_gap_eV": 1.22, "gap_is_direct": true, "least_direct_gap_eV": 1.22, "density_g_per_cm3": 3.68, "volume_Å3_per_atom": 12.52, "magnetic_order": "ferromagnetic", "kind_of_order_is_decided_in_this_method": true, "net_moment_μB_per_formula_unit": 4.0, "dimensions_of_bonding": 3, "is_polar": false, "nearest_neighbours_Å": {"V–O": 1.64, "Cr–O": 1.94}, "neighbours": {"Cr": "6 O at 1.94 to 2.13 Å [CrO₆ octahedron, angles 72 to 106°]", "V1": "5 O (4 at 1.66 to 1.79 and 1 at 2.50 Å) [VO₄ tetrahedron, angles 101 to 120°]", "V2": "5 O (1 at 1.64 and 4 at 1.87 to 2.09 Å)", "O1 and O2": "1 V at 1.71 to 1.87 Å and 2 Cr at 1.95 to 2.13 Å", "O3 and O4": "1 V at 1.64 to 1.66 Å and 1 Cr at 1.94 to 1.95 Å (V–O–Cr 156 to 162°)", "O5": "3 V (1 at 1.72, 1 at 1.89 and 1 at 2.50 Å, the nearest two 124° apart)", "O6": "3 V (1 at 1.79, 1 at 1.91 and 1 at 2.09 Å)"}, "shortest_distances_of_other_pairs_Å": {"Cr–Cr": 3.03, "V–V": 3.17, "Cr–V": 3.35}, "lowest_mixture_of_other_formulas": [{"formula": "CrVO4", "space_group": "Cmcm", "share_of_atoms": 0.667, "formation_energy_eV_per_atom": -2.367, "structure_is_from": "the Materials Project"}, {"formula": "VO2", "space_group": "P2_1/c", "share_of_atoms": 0.333, "formation_energy_eV_per_atom": -2.465, "structure_is_from": "our own calculations"}], "energy_above_that_mixture_meV_per_atom": 49}, "notes_on_the_results": {"notes": ["A learned potential took the first steps in at least one of the crystal's relaxations, and DFT finished the one that gave this structure. No distortion of lower symmetry was looked for, except any that an order of spins or orbitals brings, so the crystal may be unstable against one.", "The crystal's relaxation began in space group C2/m with 9 atoms in the primitive cell, and didn't keep that symmetry.", "Through its 6 O, Cr shares edges with 2 Cr, and corners with 6 V. Through its 5 O, each V shares edges with 2 V, and corners with 3 Cr and 2 V (V–O–V 122 to 124°).", "Another structure of this formula, one built by analogy with a form of CrTa₂O₆, in space group Pc, lies 19 meV per atom below the crystal. That structure has a formation energy of −2.369 eV per atom and 9.9 Å³ per atom, and is listed with 18 atoms in its primitive cell. On its own mesh of k-points, that structure's gap is 0.7 eV in r²SCAN+U (a full calculation may find another magnetic order, and a gap that differs by about 1 eV).", "Occupations of the d shells' natural orbitals, out of 1 for each spin, with U = 1 eV on Cr and 1 eV on V: Cr, majority 0.98, 0.96, 0.95, 0.33, 0.31 and minority 0.23, 0.22, 0.10, 0.09, 0.06; V2, majority 0.94, 0.34, 0.32, 0.31, 0.26 and minority 0.28, 0.25, 0.24, 0.21, 0.09; V1, majority 0.37, 0.36, 0.35, 0.31, 0.29 and minority 0.35, 0.34, 0.32, 0.27, 0.25.", "The electrons with a U may settle in several states, and this is the lowest that a search found in this cell. The orbitals with a U have less symmetry than the starting structure, and the atoms were free to follow.", "The band gap is direct, at a point near k = (−0.24, 0.34, 0.01). Both edges of the gap belong to the majority spin. The valence bands are as high at a point near k = (−0.16, 0.35, 0.14), to within 0.01 eV. Here k is in the reciprocal axes of the conventional cell."]}, "run_times": {"relaxation_and_ground_state": ["The learned potential PET-OMat, first guess at the structure, which DFT may not use (9 atoms): 8 s on 4 vCPUs (AMD EPYC).", "r²SCAN+U single point, 30 runs (9 atoms): from 12 s (96 k-points, spin-polarised) to 27 s (192 k-points, spin-polarised, light settings) on 4 vCPUs (Intel Xeon), summing to 9.0 min.", "r²SCAN+U single point, 27 runs (spin-polarised): from 4 s (18 atoms, 80 k-points, light settings) to 58 s (36 atoms, 108 k-points) on 16 vCPUs, summing to 6.7 min.", "r²SCAN+U search for the lowest filling of the orbitals, 4 runs (spin-polarised, light settings): from 18 s (9 atoms, 30 k-points) to 38 s (36 atoms, 8 k-points) on 4 vCPUs (Intel Xeon), summing to 1.9 min.", "r²SCAN+U search for the lowest filling of the orbitals (36 atoms, 8 k-points, spin-polarised, light settings): 15 s on 16 vCPUs (Intel Xeon).", "r²SCAN+U relaxation, 10 runs (spin-polarised): from 8 s (9 atoms, 128 k-points, 2 steps) to 7.3 min (36 atoms, 96 k-points, 16 steps) on 16 vCPUs, summing to 18 min.", "r²SCAN+U single point (36 atoms, 60 k-points, spin-polarised, light settings): 42 s on 16 vCPUs (AMD EPYC).", "r²SCAN+U single point, 7 runs (spin-polarised): from 22 s (36 atoms, 16 k-points, light settings) to 2.5 min (36 atoms, 108 k-points) on 16 vCPUs (Intel Xeon), summing to 8.8 min.", "r²SCAN+U relaxation, 3 runs (36 atoms, 24 k-points, spin-polarised): from 31 s (10 steps) to 1.7 min (9 steps) on 16 vCPUs (Intel Xeon), summing to 3.1 min.", "r²SCAN+U single point with band energies, 3 runs (18 atoms, 180 k-points, spin-polarised): from 19 s (bands at 45 k-points) to 2.2 min (bands at 158 k-points) on 16 vCPUs (Intel Xeon), summing to 3.9 min.", "Together these used 12 vCPU-hours."]}}